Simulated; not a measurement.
{"formula": "Rb2Ca2SbP", "space_group": "P4mm", "property": "effective masses", "method": {"name": "r²SCAN+rVV10 without spin–orbit coupling or phonons, as the bare bands' conductivity masses, averaged over each edge's carriers at 300 K", "program": "The DFT code and BoltzTraP2 26.3.1", "known_error": "We have no test on bands as narrow as its holes', whose masses depend strongly on the functional, and whose real carriers often hop as small polarons, while in our tests the electrons' masses of 12 semiconductors were 8% off HSE06's."}, "notes": ["A carrier's mass is the harmonic mean over directions.", "The distance to the next band is the least at one k-point, among the states within 0.1 eV of the edge.", "Spin–orbit coupling on its heavy atoms can change the masses markedly.", "Spin–orbit coupling splits a degenerate valence top, and can make the holes' density-of-states mass lighter.", "Values are capped at 50 mₑ. A heavier mass is only rough, and the interpolation's noise can make it far too light.", "The remaining notes are on the crystal's structure and ground state.", "The gap in r²SCAN+rVV10 is typically 20 to 30% too narrow, by our tests.", "With spin–orbit coupling a gap in r²SCAN+rVV10 is usually too narrow, so it needn't be nearer the real one than the gap without."], "values": {"electron_mass_mₑ": 0.32, "electron_masses_by_direction_mₑ": {"in the ab plane": 0.29, "along c": 0.38}, "electron_density_of_states_mass_mₑ": 0.31, "effective_density_of_conduction_states_at_300_K_per_cm3": 4.3e+18, "conduction_bottom_at": "Γ", "distance_to_the_next_conduction_band_eV": 0.53, "hole_mass_mₑ": 3.3, "hole_masses_by_direction_mₑ": {"in the ab plane": 2.2, "along c": "over 50"}, "hole_density_of_states_mass_mₑ": 13, "effective_density_of_valence_states_at_300_K_per_cm3": 1.2e+21, "valence_top_at": "Z", "distance_to_the_next_valence_band_eV": 0.0}, "structure": {"cell": {"a": 5.176, "c": 8.119}, "sites": [["Rb", "1a", 0, 0, 0], ["Rb", "1b", 0.5, 0.5, 0.2595], ["Ca", "2c", 0.5, 0, 0.6512], ["Sb", "1a", 0, 0, 0.4366], ["P", "1b", 0.5, 0.5, 0.8152]], "relaxed_in": "r²SCAN+rVV10", "starting_structure": "a calculated one from the Open Quantum Materials Database"}, "ground_state": {"method": "r²SCAN+rVV10", "program": "dft", "energy_above_hull_meV_per_atom": 18, "magnetic_order": "none"}, "notes_on_the_results": {"notes": ["The valence band comes within 0.02 eV of its top at Γ too.", "Holes, whose edge lies at Z: 2.22 mₑ in the ab plane and 110 along c, with a harmonic mean of 3.29. Their band comes within 0.02 eV of that edge at Γ, where the gap counts as direct. Their density-of-states mass, with all bands and valleys, is 13.3 mₑ. Two bands meet at the edge, to within 5 meV."]}, "run_times": {"this_property": ["r²SCAN+rVV10 single point with band energies, 2 runs (6 atoms, 75 k-points): 9 s (bands at 1 k-point) and 14 s (bands at 39 k-points) on 4 vCPUs (Intel Xeon).", "r²SCAN+rVV10 single point with band energies, 5 runs (6 atoms, 75 k-points): from 8 s (bands at 198 k-points) to 26 s (bands at 244 k-points) on 16 vCPUs (Intel Xeon), summing to 67 s.", "BoltzTraP2, band interpolation and Boltzmann transport (6 atoms, 6 bands, 631 irreducible k-points): 12 s on 4 vCPUs (AMD EPYC).", "Together these used 20 vCPU-minutes."]}}